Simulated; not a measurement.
{"property": "binding of a point defect to a dislocation", "host": "AlAs", "host_structure": "zinc-blende", "dislocation": "90° Shockley partial", "burgers_vector": "1/6⟨112⟩, 2.32 Å long", "line": "⟨110⟩", "glide_plane": "{111}", "core": "As core", "form": "glide set, with the double-period reconstruction", "defect": "P in place of As", "series": ["Substitutes for As, and its vacancy, at the 90° Shockley partial (As core; double period) in AlAs, by defect", "P in place of As at the dislocations of AlAs, by dislocation"], "definition": "The defect's energy in the perfect crystal less that at its best place found at the core, each over the same cell without it, so that a positive value means attraction. The defect is defined by the atoms added and removed, and may take any shape. The main value has the Fermi level at the middle of each method's own gap, and on each side the charge that HSE06 makes stable there, among those found. The cores' own bands keep their filling.", "cell": "A periodic cell of 576 atoms, 16.1 Å long along the line, has two straight dislocations of opposite sign, joined by a ribbon of intrinsic stacking fault. Each lies 20 Å from the nearest other, and the cell was strained to cancel its mean stress, except along the line. The two cores are chemically unlike, and can carry opposite charges, which shifts each one's electrostatic potential. One dislocation takes the defect.", "method": "Plane-wave PAW DFT in our DFT code, at 0 K, with no vibrations or spin–orbit coupling. Every run has a cutoff of 330 eV (the middle of its fade, and below the program's default for many elements), with our DFT code's larger frozen core for As, and Gaussian smearing of 0.01 eV. r²SCAN relaxed the structures, at its own lattice. The values in HSE06 and a dielectric-dependent r²SCAN hybrid (12.1% exact exchange, which is 1/ε∞ in r²SCAN) are single points on those. Each supercell's energy follows our DFT code's search for lower electronic states, magnetic ones included. The reference is a perfect supercell of 576 atoms with the same length along the line. Forces are under 0.02 eV/Å, at the k-point (¼, ¼, ¼). Charged cells have Kumagai and Oba's correction, with r²SCAN's static permittivity (a mean of 10.3), and the two cells are aligned by the potential at the atoms farthest from the cores. A charge counts only where our own test finds its carriers bound to the defect, and not spread through the cell or along a core. A carrier that only a hybrid's own relaxation would trap is missed.", "search": "At the core the learned potential PET-MAD made 64 relaxations, from unlike sites and from random leaps. At each charge of the main search another learned potential relaxed 44 starts. DFT relaxed 22 structures: the lowest of those and some sites picked for their strain or bonding, and at other charges its own lowest and some with a bond opened. The perfect crystal was searched likewise, with 3 in DFT.", "known_errors": "This kind of calculation missed its small check against measurements. In Si, r²SCAN binds neutral O 44% and neutral B 90% more strongly than measured, and neutral Au 53% more weakly, though measurements average over sites. A weaker check of sites, mostly against images of nitride alloys, passed with 9 of 10: in eight cases in GaN, AlN and diamond (four from one experiment) r²SCAN puts the solute on the observed side of the core, as its size alone would, and in GaN it picks the dislocation that gathers more Al, but not the one that gathers more Mg. Binding energies in other hosts, and the charge levels, are unchecked. In 15 repeats, a cell with 1.8 times the atoms changed r²SCAN's binding by 0.025 eV (3%) on average, and by up to 0.08 eV (20%) for a charged dopant in GaAs. In 5, a longer line changed it by 0.016 eV (1%) on average. In 29 random cases, two searches from different seeds, one twice as wide and neither with exchanges of atoms, gave main values within 0.05 eV in 25. For a vacancy and an interstitial in SiC they differed by 0.6 and 0.7 eV (19 and 66%). In 6 cases the energy at some charge differed by over 0.1 eV, so the other charges and the levels are less sure. On 67 bindings in 14 semiconductors, r²SCAN in VASP differed by 0.024 eV (2%) on average, and at most by 0.18 eV (43%), for Cu in InP. That leaves out five in which VASP ended in another spin state, and those in which it gave no value. In 58 tests of r²SCAN, PBEsol and RPBE on small cells, these settings gave forces within 0.5% of those at 600 eV with the default cores.", "charge": {"at_the_core": 0, "in_the_perfect_crystal": 0}, "binding_energy_eV": {"r²SCAN": 0.15, "HSE06": 0.15, "dielectric-dependent r²SCAN hybrid": 0.15}, "by_charge": {"+2": {"r²SCAN at the core": "changes the other dislocation's bonds, probably by passing carriers to it", "r²SCAN in the perfect crystal": "leaves holes in a band"}, "0": {"r²SCAN at the core": "4 Al at 2.33–2.37 Å, 0.0 μB", "r²SCAN in the perfect crystal": "4 Al at 2.40 Å, 0.0 μB", "binding_eV": {"r²SCAN": 0.15, "HSE06": 0.15}}, "−2": {"r²SCAN at the core": "4 Al at 2.34–2.37 Å, 0.0 μB, but not stable while the clean core is neutral, so the core itself may hold these carriers", "r²SCAN in the perfect crystal": "leaves electrons in a band"}, "−3": {"r²SCAN at the core": "3 Al at 2.31–2.33 Å, 1.0 μB, but not stable while the clean core is neutral, so the core itself may hold these carriers", "r²SCAN in the perfect crystal": "not calculated"}}, "charge_levels": {"about": "Transitions between the charges that count, in eV above the perfect crystal's valence edge, so with no shallow, hydrogen-like ones. HSE06 has only the charges that r²SCAN makes stable, or nearly so, in or near its gap, at the core or in the crystal. The core's are given only within the window in which the clean core stays neutral, as judged by the clean array's bands and by opening a bond to trap two carriers. Here it's narrowed by a deeper trap, which separate runs found by relaxing a guest's charged form without the guest.", "r²SCAN": {"crystal's_gap": 1.81, "in_the_perfect_crystal": "none found", "window": [0.78, 0.96], "at_the_core": "none found", "binding_eV_with_the_Fermi_level_at_the_window's_ends": [0.15, 0.15]}, "HSE06": {"crystal's_gap": 2.09, "in_the_perfect_crystal": "none found", "window": [0.77, 1.23], "at_the_core": "none found", "binding_eV_with_the_Fermi_level_at_the_window's_ends": [0.15, 0.15]}}, "by_place": {"about": "r²SCAN's binding at each unlike place that it relaxed, with the charge 0 there and in the perfect crystal.", "columns": ["x from the core's middle (Å)", "y", "the clean site's volume (% over the crystal's)", "nearest atoms", "binding (eV)"], "rows": [[-2.1, -3.7, -6.1, "4 Al at 2.33–2.37 Å", 0.15], [1.3, -3.7, -5.3, "4 Al at 2.34–2.38 Å", 0.11], [1.3, -3.7, -4.7, "4 Al at 2.34–2.41 Å", 0.09], [-9.1, 9.6, 0.1, "4 Al at 2.40 Å", 0.0, "between the dislocations"], [0.4, 3.0, 6.3, "4 Al at 2.42–2.48 Å", -0.11], [0.9, -0.4, 2.0, "3 Al + 1 As at 2.38–2.46 Å", -0.14]]}, "structures_in_r²SCAN": {"about": "Of the main states. Atoms are given in Å from the guest, with z along the line, and at the core y normal to {111}. The crystal's nearest neighbours are 2.46 Å apart. A Löwdin charge depends on its basis, and suits only a comparison of the two places.", "clean_core": {"period_ang": 8.03, "in_8.03_ang_of_line": {"rings_of_3_4_5_or_7_atoms": {"5": 4, "7": 8}, "atoms_without_their_four_usual_neighbours": {"As bonded to 3 Al and 1 As": 4}}, "shortest_and_longest_bonds_ang": {"Al–As": [2.39, 2.56], "As–As": [2.51, 2.51]}, "least_and_greatest_bond_angle_deg": [94, 133]}, "at_the_core": {"ang_from_the_core's_middle": 4.3, "side": "the extra half-plane's (compressed)", "clean_site's_Voronoi_volume_percent_over_the_crystal's": -6.1, "clean_site's_neighbours": {"Al": 4}, "nearest_atoms": "4 Al at 2.33–2.37 Å", "ang_off_its_site": 0.02, "host_atoms_that_moved_over_0.3_bonds": 0, "Lowdin_charge_e": -0.35, "moment_added_to_the_cell_muB": 0.0, "atoms": ["P 0.00 0.00 0.00", "Al 2.15 0.84 0.25", "Al -1.01 0.85 1.94", "Al 0.00 -2.36 0.01", "Al -0.97 0.95 -1.95", "As 1.69 3.27 0.78", "As -0.62 3.28 1.76", "As 3.38 0.04 -1.75", "As -3.28 0.18 -2.01", "As -3.32 0.14 2.00", "As -2.30 -3.13 0.00", "As 1.14 -3.14 2.03", "As 1.14 -3.17 -1.99", "As 0.10 0.16 -3.98", "As 0.10 0.16 4.02", "As 3.39 0.05 2.17", "As -0.64 3.42 -2.07"]}, "in_the_perfect_crystal": {"nearest_atoms": "4 Al at 2.40 Å", "ang_off_its_site": 0.0, "host_atoms_that_moved_over_0.3_bonds": 0, "Lowdin_charge_e": -0.35, "moment_added_to_the_cell_muB": 0.0, "relaxation_volume_from_the_cell's_pressure_ang3": -5.0, "atoms": ["P 0.00 0.00 0.00", "Al 0.00 -2.40 0.00", "Al 2.26 0.80 0.00", "Al -1.13 0.80 -1.96", "Al -1.13 0.80 1.96", "As -1.15 3.26 -2.00", "As -1.15 3.26 2.00", "As 1.15 -3.26 2.00", "As 2.31 3.26 0.00", "As -3.46 0.00 -2.00", "As 3.46 0.00 2.00", "As -3.46 0.00 2.00", "As 3.46 0.00 -2.00", "As 1.15 -3.26 -2.00", "As -2.31 -3.26 0.00", "As 0.00 0.00 4.00", "As 0.00 0.00 -4.00"]}}, "run_times": ["r²SCAN relaxation of the host alone in the dipole's cell, with a search for lower electronic states, in our DFT code (576 atoms): 30 s on one H100.", "a search of a defect's sites and shapes, with the learned potential PET-MAD, 2 runs (576 atoms): 254 to 271 s each on 16 vCPUs (AMD EPYC, Intel Xeon).", "r²SCAN relaxation of the defect in the dipole's cell, with a search for lower electronic states, in our DFT code, 22 runs (576 atoms): 28 to 221 s each on one H100.", "relaxations with a learned potential, and not DFT, 7 runs (576 atoms): 2 to 18 s each on one shared H100.", "r²SCAN relaxation of the host after the guest has left, in the dipole's cell, with a search for lower electronic states, in our DFT code, 4 runs (576 atoms): 34 to 54 s each on one H100.", "HSE06 single point of the defect in the dipole's cell, with a search for lower electronic states, in our DFT code, 3 runs (576 atoms): 49 to 56 s each on one H100.", "HSE06 single point of the host alone in the dipole's cell, with a search for lower electronic states, in our DFT code (576 atoms): 49 s on one H100.", "r²SCAN relaxation of carriers that the clean core traps, in the dipole's cell, with a search for lower electronic states, in our DFT code, 2 runs (576 atoms): 32 to 213 s each on one H100.", "HSE06 single point of carriers that the clean core traps, in the dipole's cell, with a search for lower electronic states, in our DFT code (576 atoms): 50 s on one H100.", "dielectric-dependent r²SCAN hybrid single point of the defect in the dipole's cell, with a search for lower electronic states, in our DFT code (576 atoms): 69 s on one H100.", "dielectric-dependent r²SCAN hybrid single point of the host alone in the dipole's cell, with a search for lower electronic states, in our DFT code (576 atoms): 77 s on one H100.", "r²SCAN relaxation of the host alone in the perfect supercell, with a search for lower electronic states, in our DFT code (576 atoms): 24 s on one H100.", "r²SCAN relaxation of the defect in the perfect supercell, with a search for lower electronic states, in our DFT code, 3 runs (576 atoms): 25 to 36 s each on one H100.", "HSE06 single point of the defect in the perfect supercell, with a search for lower electronic states, in our DFT code (576 atoms): 51 s on one H100.", "HSE06 single point of the host alone in the perfect supercell, with a search for lower electronic states, in our DFT code (576 atoms): 50 s on one H100.", "dielectric-dependent r²SCAN hybrid single point of the defect in the perfect supercell, with a search for lower electronic states, in our DFT code (576 atoms): 70 s on one H100.", "dielectric-dependent r²SCAN hybrid single point of the host alone in the perfect supercell, with a search for lower electronic states, in our DFT code (576 atoms): 72 s on one H100."]}